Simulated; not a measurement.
{"formula": "Ra2AcBiO6", "space_group": "R-3", "property": "relaxed structure and formation energy", "method": {"name": "r²SCAN", "program": "dft", "known_error": "On oxides and halides in our tests, it missed measured formation enthalpies by 0.07 eV per atom and volumes by 1% on average."}, "notes": ["A learned potential took the relaxation's first steps, and DFT finished it. No distortion of lower symmetry was looked for, except any that an order of spins or orbitals brings, so the crystal may be unstable against one.", "The values with spin–orbit coupling rest on a further run, with no atom moved. All the others leave it out. In our tests on four compounds of Pb, formation energies lay 0.12 eV per atom below measured enthalpies on average without the coupling, and 0.03 below with it.", "The hull is built from a list of measured and predicted phases of these elements, in the same method. Most of those were relaxed by a learned potential and then loosely by DFT, which in a few left the potential's cell as it was.", "Without spin–orbit coupling, which lowers free atoms of Tl, Pb, Bi and Po, the cohesive energy is too high.", "The formation energy is relative to bcc Ra, rhombohedral Bi, fcc Ac and O₂ molecules.", "Nearly all the compounds of Ra from which the hull is built are copies of like elements' compounds, so a missing competing phase is likelier than usual.", "Radium and actinium have no stable isotopes, so this crystal is radioactive.", "The gap in r²SCAN is typically 20 to 30% too narrow, by our tests.", "With spin–orbit coupling a gap in r²SCAN is usually too narrow, so it needn't be nearer the real one than the gap without."], "structure": {"cell": {"a": 6.404, "c": 15.426}, "sites": [["Ra", "6c", 0, 0, 0.2475], ["Bi", "3a", 0, 0, 0], ["Ac", "3b", 0, 0, 0.5], ["O", "18f", 0.0275, 0.4583, 0.7456]], "relaxed_in": "r²SCAN", "before_relaxation": {"source": "a guess, made by putting other elements into another crystal's structure, with its cell estimated from like compounds, by learned potentials and a fit to DFT's volumes", "space_group": "R-3", "cell": {"a": 6.454, "c": 15.479}, "sites": [["Ra", "6c", 0, 0, 0.2483], ["Bi", "3a", 0, 0, 0], ["Ac", "3b", 0, 0, 0.5], ["O", "18f", 0.0219, 0.4459, 0.7474]]}}, "values": {"formation_energy_eV_per_atom": -2.506, "energy_above_hull_meV_per_atom": 0, "cohesive_energy_eV_per_atom": 5.08, "band_gap_eV": 2.61, "gap_is_direct": false, "least_direct_gap_eV": 2.84, "density_g_per_cm3": 8.95, "volume_Å3_per_atom": 18.26, "magnetic_order": "none", "formation_energy_with_spin_orbit_eV_per_atom": -2.459, "band_gap_with_spin_orbit_eV": 2.37, "least_direct_gap_with_spin_orbit_eV": 2.88, "dimensions_of_bonding": 3, "is_polar": false, "nearest_neighbours_Å": {"Bi–O": 2.12, "Ac–O": 2.44, "Ra–O": 2.85}, "neighbours": {"Ra": "12 O at 2.85 to 3.56 Å [distorted RaO₁₂ cuboctahedron]", "Bi": "6 O at 2.12 Å [BiO₆ octahedron]", "Ac": "6 O at 2.44 Å [AcO₆ octahedron]", "O": "1 Bi at 2.12 Å, 1 Ac at 2.44 Å and 4 Ra at 2.85 to 3.56 Å"}, "shortest_distances_of_other_pairs_Å": {"Ra–Bi": 3.82, "Ra–Ac": 3.89}, "lowest_mixture_of_other_formulas": [{"formula": "Ra8Bi4O17", "space_group": "Cm", "share_of_atoms": 0.644, "formation_energy_eV_per_atom": -2.089, "structure_is_by_analogy": true}, {"formula": "Ac2O3", "space_group": "P-3m1", "share_of_atoms": 0.167, "formation_energy_eV_per_atom": -3.6, "structure_is_from": "the Materials Project"}, {"formula": "Ac3BiO7", "space_group": "Cmcm", "share_of_atoms": 0.122, "formation_energy_eV_per_atom": -2.891, "structure_is_by_analogy": true}, {"formula": "RaO2", "space_group": "I4/mmm", "share_of_atoms": 0.067, "formation_energy_eV_per_atom": -1.966, "structure_is_by_analogy": true}], "energy_above_that_mixture_meV_per_atom": -75}, "notes_on_the_results": {"notes": ["Through its 12 O, Ra shares faces with 6 Ra, 4 Bi and 4 Ac, and corners with 12 Ra. Through its 6 O, Bi shares faces with 8 Ra, and corners with 6 Ac. Through its 6 O, Ac shares faces with 8 Ra, and corners with 6 Bi.", "Another structure of this formula, one built by analogy with a form of Ba₂LaBiO₆, in space group C2/m, is level with the crystal, and has nearly the same volume.", "The relaxed crystal is itself among the listed phases, one built by analogy with a form of Ba₂LuBiO₆.", "No moments survive from a start with parallel spins.", "The band gap is indirect, from the zone-boundary point k = (0, 0, 1.5) to Γ. The least direct gap lies at the zone-boundary point k = (0, 0.5, 1). Here k is in the reciprocal axes of the conventional cell."]}, "run_times": {"relaxation_and_ground_state": ["The learned potential PET-MAD, first guess at the structure, which DFT may not use (10 atoms): 17 s on 4 vCPUs (AMD EPYC).", "r²SCAN single point, 3 runs (10 atoms): from 5 s (3×3×3 k-mesh) to 38 s (4×4×4 k-mesh, spin-polarised) on 4 vCPUs, summing to 59 s.", "r²SCAN relaxation (10 atoms, 4×4×4 k-mesh, 7 steps): 35 s on 4 vCPUs (AMD EPYC).", "r²SCAN single point with band energies, 2 runs (10 atoms, 4×4×4 k-mesh): 11 s (bands at 50 k-points) and 16 s (bands at 80 k-points) on 4 vCPUs (AMD EPYC).", "r²SCAN+SOC single point with band energies (10 atoms, 3×3×3 k-mesh, bands at 8 k-points): 35 s on 4 vCPUs (AMD EPYC).", "r²SCAN+SOC single point with band energies (10 atoms, 3×3×3 k-mesh, with a search for the band edges over many further k-points): 98 s on 16 vCPUs (AMD EPYC).", "Together these used 38 vCPU-minutes."]}}